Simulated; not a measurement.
{"formula": "Sr2La2CuMnO8", "space_group": "C2/m", "property": "altermagnetism and spin splitting", "method": {"name": "r²SCAN+U (U = 3 eV on Cu and 1.7 eV on Mn)", "program": "dft", "known_error": "Its classing of a given order agreed with a second analysis for all 137 antiferromagnets in our tests, so it is as sure as the calculated order and structure."}, "notes": ["In the calculated order, spins are opposed in all of the Cu–Cu pairs at 3.78 Å and in all of the Mn–Mn pairs at 3.79 Å. The real crystal's pattern can be another.", "The remaining notes are on the crystal's structure and ground state.", "In our tests on ten oxides and oxychlorides of divalent Cu, the gap in r²SCAN with a U missed measured ones by 0.4 eV on average, and was from 1.0 too narrow to 0.4 too wide.", "r²SCAN+U can choose the wrong magnetic order, or give one to a crystal that really has none.", "Where Cu is beyond divalent, the gap and the moments can be false: r²SCAN with a U gave both to LaCuO₃, whose films are paramagnetic metals (Wang et al., arXiv:2504.07369, 2025)."], "values": {"is_altermagnet": false, "largest_spin_moment_within_a_sphere_μB": 2.57}, "structure": {"cell": {"a": 13.447, "b": 3.785, "c": 15.249, "beta": 106.96}, "sites": [["Sr", "4i", 0.3531, 0, 0.2167], ["Sr", "4i", 0.3572, 0, 0.9635], ["La", "4i", 0.3606, 0, 0.4641], ["La", "4i", 0.3648, 0, 0.7113], ["Cu", "4i", 0.0062, 0, 0.6277], ["Mn", "4i", 0.0045, 0, 0.8767], ["O", "2a", 0, 0, 0], ["O", "2c", 0, 0, 0.5], ["O", "4i", 0.0033, 0, 0.7552], ["O", "4i", 0.1516, 0, 0.1683], ["O", "4i", 0.1562, 0, 0.9156], ["O", "4i", 0.1805, 0, 0.4199], ["O", "4i", 0.187, 0, 0.6655], ["O", "4i", 0.501, 0, 0.8755], ["O", "4i", 0.4989, 0, 0.3746]], "relaxed_in": "r²SCAN+U (U = 3 eV on Cu and 1.7 eV on Mn)", "starting_structure": "a calculated one from the Alexandria database"}, "ground_state": {"method": "r²SCAN+U", "program": "dft", "energy_above_hull_meV_per_atom": 7, "magnetic_order": "antiferromagnetic"}, "notes_on_the_results": {"notes": ["It isn't an altermagnet, since a translation takes one spin's atoms to the other's, which makes the two spins' bands the same at every k-point. None of the orders that were searched is one."]}}